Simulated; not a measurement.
{"formula": "Mn2Ni3Pt3", "space_group": "Pmmm", "property": "plasma frequency and Fermi velocity", "method": {"name": "r²SCAN", "program": "The DFT code and BoltzTraP2 26.3.1", "known_error": "In our tests on 28 metals, its plasma frequencies missed the measured ones by 13% in the median and were mostly too high, most of all in the magnets Fe and FeSn, at 1.7 and 2.6 times the measured."}, "notes": ["BoltzTraP2 interpolated the bands from 810 irreducible k-points. The sums over the Fermi surface are at 300 K, without spin–orbit coupling. The plasma frequency is Drude's, unscreened. All electrons are taken to have one mean free path λ, which isn't calculated. Correlations that make electrons heavier are left out.", "These are the figures of the magnetic order that is given, and can change much with that order.", "The remaining notes are on the crystal's structure and ground state.", "r²SCAN can give a metal moments that are too large, or that the real one lacks, and can choose the wrong order."], "values": {"plasma_frequency_eV": 5.13, "rms_fermi_velocity_1e5_m_per_s": 4.99, "resistivity_times_mean_free_path_1e-16_ohm_m2": 10.8, "lowest_plasma_frequency_eV": 5.02, "highest_plasma_frequency_eV": 5.26, "resistivity_times_mean_free_path_along_best_axis_1e-16_ohm_m2": 10.1, "resistivity_times_mean_free_path_along_worst_axis_1e-16_ohm_m2": 11.3, "spin_polarisation_of_current_percent": 42}, "structure": {"cell": {"a": 3.694, "b": 3.794, "c": 7.537}, "sites": [["Mn", "2q", 0, 0, 0.2406], ["Ni", "1b", 0.5, 0, 0], ["Ni", "1e", 0, 0.5, 0], ["Ni", "1g", 0, 0.5, 0.5], ["Pt", "1d", 0.5, 0, 0.5], ["Pt", "2t", 0.5, 0.5, 0.24]], "relaxed_in": "r²SCAN", "starting_structure": "a calculated one from the Alexandria database"}, "ground_state": {"method": "r²SCAN", "program": "dft", "energy_above_hull_meV_per_atom": 20, "magnetic_order": "ferromagnetic"}, "notes_on_the_results": {"notes": ["The plasma frequency is 5.26 eV along b, 5.10 along c and 5.02 along a, with a root mean square of 5.13.", "The resistivity times λ is 10.1 × 10⁻¹⁶ Ω m² along b, 11.1 along a and 11.3 along c, with a harmonic mean of 10.8.", "The mean plasma frequency is 4.32 eV for the majority spin and 2.76 eV for the minority spin, which add in squares. In these sums the two spins have 0.25 and 0.28 states per eV and atom, with root-mean-square velocities of 6.12 and 3.69 × 10⁵ m/s. With one relaxation time, the current's spin polarisation is 42%, in favour of the majority spin."]}, "run_times": {"this_property": ["r²SCAN single point with band energies, 6 runs (8 atoms, 880 k-points, spin-polarised): from 18 s (bands at 132 k-points) to 31 s (bands at 320 k-points) on 16 vCPUs (AMD EPYC), summing to 2.5 min.", "BoltzTraP2, band interpolation and Boltzmann transport, 3 runs (8 atoms): from 21 s (18 bands, 810 irreducible k-points) to 23 s (17 bands, 132 irreducible k-points) on 4 vCPUs (AMD EPYC), summing to 66 s.", "Together these used 44 vCPU-minutes."]}}